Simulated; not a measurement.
{"formula": "NaScNb(PO4)3", "space_group": "R3c", "property": "orbital make-up of the electronic states", "method": {"name": "r²SCAN, with Löwdin's projections of the states", "program": "our DFT code", "known_error": "In our tests on 61 crystals, our DFT code and VASP agreed within 0.05 eV on a centre and 1 point on a share nine times in ten, but another choice of orbitals often changes a share by 10 to 60% of itself, and typically moves a centre by 0.1 eV, or by 0.3 for an early metal's d and 0.7 for a metal's p."}, "notes": ["Our DFT code projects the states on free atoms' orbitals, made orthogonal by Löwdin's method, and our own script averages over energy, so counts and shares are approximate.", "A shell's centre is the mean energy of the middle 80% of its filled states, over all its element's atoms, and its marks are the means around their 10% and 90% points. Its count includes its share of the bonds, so a formally empty shell has one too.", "What a shell has below the lowest energy that is counted, as in the 2s bands of N, O and F, is left out, so its count can be short.", "Energies are from the valence-band top, and states are counted down to −12 eV. A shell may have gaps between its marks, so its centre is a mean and needn't be a level. Weight in a distant band can pull a mark far out, and the centre too.", "The shares of the highest filled and the lowest empty state are means over any states that are degenerate with them. Those within 0.3 eV can differ, since a flatter band nearby can outweigh that state.", "The rest of the states lies in shells that aren't named, such as most elements' outer s, or in no orbital, as between the atoms. Most metals' empty p shells aren't projected on, so their neighbours' counts and shares take in part of that weight.", "The d shell of Sc is wide enough to take in part of the neighbours' states, so its weight in the filled states can be too high.", "The remaining notes are on the crystal's structure and ground state.", "In a wide-gap oxide of Ti, V, Nb, Ta, Mo or W, the gap in r²SCAN is typically 0 to 15% below the measured edge of absorption, by our tests."], "values": {"filled_shells": {"Sc 3d": {"electrons_per_atom": 1.2, "centre_eV": -3.51, "lower_mark_eV": -6.3, "upper_mark_eV": -1.0}, "Nb 4d": {"electrons_per_atom": 2.5, "centre_eV": -4.83, "lower_mark_eV": -8.5, "upper_mark_eV": -1.8}, "P 3p": {"electrons_per_atom": 1.0, "centre_eV": -5.14, "lower_mark_eV": -6.8, "upper_mark_eV": -2.4}, "O 2p": {"electrons_per_atom": 5.0, "centre_eV": -2.93, "lower_mark_eV": -6.5, "upper_mark_eV": -0.6}}, "shares_within_0.3_eV_of_the_valence_band_top_percent": {"O 2p": 98, "the rest": 1}, "shares_within_0.3_eV_of_the_conduction_band_bottom_percent": {"Nb 4d": 69, "O 2p": 21, "P 3p": 3, "Sc 3d": 1, "the rest": 6}, "shares_of_the_highest_filled_state_percent": {"O 2p": 99, "the rest": 1}, "shares_of_the_lowest_empty_state_percent": {"Nb 4d": 70, "O 2p": 20, "P 3p": 2, "the rest": 8}}, "structure": {"cell": {"a": 8.752, "c": 22.161}, "sites": [["Na", "6a", 0, 0, 0.0014], ["Sc", "6a", 0, 0, 0.1411], ["Nb", "6a", 0, 0, 0.3532], ["P", "18b", -0.0045, 0.2878, 0.2462], ["O", "18b", 0.0035, 0.1948, 0.1907], ["O", "18b", 0.034, 0.1903, 0.9114], ["O", "18b", 0.1522, 0.4716, 0.25], ["O", "18b", 0.1586, 0.4704, 0.9705]], "relaxed_in": "r²SCAN", "starting_structure": "a calculated one from the Materials Project"}, "ground_state": {"method": "r²SCAN", "program": "our DFT code", "energy_above_hull_meV_per_atom": 7, "magnetic_order": "none"}, "run_times": {"this_property": ["Our DFT code, r²SCAN single point with density of states (36 atoms, 4×4×4 k-mesh, 8×8×8 k-mesh for the density of states): 2.2 min on 16 vCPUs (Intel Xeon)."]}}